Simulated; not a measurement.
{"formula": "BaRh(PO4)2", "space_group": "C2/m", "property": "lattice thermal conductivity", "of": {"temperature_K": 600}, "method": {"name": "the phonons' Boltzmann equation with three-phonon, four-phonon and isotope scattering but none by electrons or spins, and wave-like tunnelling between branches, on forces from r²SCAN", "program": "The DFT code, phono3py 4.13 and FourPhonon 1.3, with our own scripts for the force constants", "known_error": "In our test on six metals, against the lattice's part in published calculations that have the electrons' scattering, three came within 15% and three were about 2 to 4 times too high, and four carbides and nitrides that we checked for their high values were 4 to 9 times too high."}, "notes": ["The crystal is taken as perfectly ordered, and any mixing of its elements on one kind of site, as in a solid solution, would usually lower the conductivity, and greatly if their masses differ widely.", "The conductivity is a mean over directions, for the perfect lattice as it is at 0 K, whether or not that survives to this temperature.", "The force constants were fitted to the forces in 118 randomly displaced supercells, without the long-range forces of Born charges, which need a gap.", "The forces are those of the ferromagnetic state that was calculated, at 0 K. Heat that the spins carry is left out, and so is their scattering of phonons. That scattering would lower the lattice's part, above all where the spins are disordered.", "In r²SCAN the crystal has no gap, or one of under 0.1 eV. Heat that electrons carry, which is most of a good metal's, is left out, and so is their scattering of phonons. In our test, InAs, InSb and black phosphorus, whose calculated gaps are under 0.1 eV, came within 13% of their measured conductivities. Cu, TiC and θ-TaN came within 15% of the lattice's part in published calculations that have that scattering, but W was 4 times as high. Al was about 2 to 3.5 times as high as published even without it. TiN, HfN, TaC and NbC, which were checked for their high values, were 4 to 9 times as high as published lattice parts.", "The strongest bonds set the cubic forces' share, which says little of a loosely held atom.", "The carriers' medians are weighted by the heat that each mode carries, and that of the free path needn't be the product of the other two. These medians follow whichever modes still carry the heat, so more scattering can raise them.", "The carriers' speed along a direction is only its part that way, and the figures that name no direction are of the mean.", "Branches are counted from the lowest at each wavevector.", "The phonons' mesh has 630 wavevectors, and a listed mode's share of the heat is that of all its equivalent wavevectors together. The modes nearest Γ also stand for the longer waves that the mesh misses, so their shares, and those of the lowest frequencies, depend on the mesh. The four-phonon rates are sampled at random, so the lifetime and share of a mode that is scattered mostly that way can be far off.", "Tunnelling between branches is in the conductivity, and is left out of the shares of the heat and of the medians.", "An element's sites are numbered in the order in which the structure lists them.", "The heat capacity and the diffusivity too are the vibrations' alone.", "The supercells' electrons are smeared by 0.2 eV, which weakens any anomaly that comes from the Fermi surface.", "Wavevectors q are in the reciprocal axes of the conventional cell.", "The remaining notes are on the crystal's structure and ground state.", "Without a U, r²SCAN can turn an insulating oxide or halide with moments into a metal.", "r²SCAN can give a metal moments that are too large, or that the real one lacks, and can choose the wrong order."], "caution": "Some of these results are doubtful; see the notes after them.", "values": {"conductivity_W_per_m_K": 1.3, "conductivity_by_axis_W_per_m_K": {"a": 1.3, "b": 1.8, "c": 0.77}, "principal_conductivities_W_per_m_K": [0.76, 1.3, 1.8], "isotopically_pure_conductivity_W_per_m_K": 1.3, "conductivity_in_100_nm_grains_W_per_m_K": 1.2, "conductivity_by_axis_within_one_100_nm_grain_W_per_m_K": {"a": 1.2, "b": 1.8, "c": 0.74}, "frequency_below_which_heat_is_carried_in_100_nm_grains_cm-1": {"50%": 128, "90%": 442}, "percent_of_heat_by_the_lowest_three_branches_in_100_nm_grains": 35, "lattice_thermal_diffusivity_mm2_per_s": 0.48, "isochoric_heat_capacity_MJ_per_m3_K": 2.68, "heat_carriers": {"median_free_path_nm": 1.2, "median_speed_km_per_s": 2.2, "median_lifetime_ps": 0.54, "percent_of_heat_capacity_that_carries_half_the_heat": 6.5}, "heat_carriers_along_the_best_direction": {"median_speed_km_per_s": 1.9, "median_lifetime_ps": 0.48, "percent_of_heat_capacity_that_carries_half_the_heat": 5.2}, "heat_carriers_along_the_worst_direction": {"median_speed_km_per_s": 1.6, "median_lifetime_ps": 1.2, "percent_of_heat_capacity_that_carries_half_the_heat": 0.56}, "frequency_below_which_heat_is_carried_cm-1": {"50%": 120, "90%": 433}, "percent_of_heat_by_frequency_cm-1": {"0 to 100": 44, "100 to 200": 21, "200 to 300": 14, "300 to 400": 8, "400 to 500": 8, "500 to 600": 4, "over 600": 2}, "percent_of_heat_by_branch": {"1": 10, "2": 17, "3": 10, "4": 7, "5": 8, "6": 3, "7 to 36": 45}, "modes_that_carry_the_most_heat": [{"branch": 3, "at": "q = (1/5, 0, 0)", "equivalent_wavevectors": 2, "frequency_cm-1": 39, "speed_km_per_s": 4.7, "lifetime_ps": 4.5, "percent_of_heat": 2.0}, {"branch": 2, "at": "q = (0, 1/9, 1/7)", "equivalent_wavevectors": 4, "frequency_cm-1": 29, "speed_km_per_s": 2.9, "lifetime_ps": 7.4, "percent_of_heat": 1.7}, {"branch": 3, "at": "q = (0, 0, 1/7)", "equivalent_wavevectors": 2, "frequency_cm-1": 33, "speed_km_per_s": 5.4, "lifetime_ps": 3.1, "percent_of_heat": 1.2}, {"branch": 2, "at": "q = (0, 1/9, 2/7)", "equivalent_wavevectors": 4, "frequency_cm-1": 43, "speed_km_per_s": 2.7, "lifetime_ps": 6.4, "percent_of_heat": 1.1}, {"branch": 1, "at": "q = (0, 1/9, 1/7)", "equivalent_wavevectors": 4, "frequency_cm-1": 28, "speed_km_per_s": 2.8, "lifetime_ps": 4.4, "percent_of_heat": 0.9}, {"branch": 1, "at": "q = (1/5, 0, 0)", "equivalent_wavevectors": 2, "frequency_cm-1": 21, "speed_km_per_s": 2.6, "lifetime_ps": 6.6, "percent_of_heat": 0.9}, {"branch": 2, "at": "q = (0, 1/9, 0)", "equivalent_wavevectors": 2, "frequency_cm-1": 24, "speed_km_per_s": 3.3, "lifetime_ps": 4.6, "percent_of_heat": 0.8}, {"branch": 1, "at": "q = (0, 0, 1/7)", "equivalent_wavevectors": 2, "frequency_cm-1": 18, "speed_km_per_s": 2.9, "lifetime_ps": 7.4, "percent_of_heat": 0.8}], "heat_capacity_weighted_anharmonic_linewidth_percent_of_frequency": 6.4, "that_linewidth_without_four_phonon_scattering_percent": 3.8, "cubic_forces_at_classical_thermal_displacements_percent_of_harmonic": 20, "four_phonon_percent_of_heat_carrying_phonons_scattering": 30, "tunnelling_percent_of_conductivity": 31}, "structure": {"cell": {"a": 8.052, "b": 5.207, "c": 7.771, "beta": 95.46}, "sites": [["Ba", "2a", 0, 0, 0], ["Rh", "2c", 0, 0, 0.5], ["P", "4i", 0.3729, 0, 0.699], ["O", "4i", 0.2424, 0, 0.5419], ["O", "4i", 0.3135, 0, 0.8779], ["O", "8j", 0.0149, 0.258, 0.3136]], "relaxed_in": "r²SCAN", "starting_structure": "a calculated one from the Alexandria database"}, "ground_state": {"method": "r²SCAN", "program": "dft", "energy_above_hull_meV_per_atom": 18, "magnetic_order": "ferromagnetic", "kind_of_order_is_decided_in_this_method": false}, "notes_on_the_results": {"notes": ["The direction of the lowest principal value lies 5° from the normal to a and b.", "The conductivity would be 58% higher without four-phonon scattering, and 1% lower in the relaxation-time approximation.", "Our own correction for the longest sound waves, which phono3py's mesh samples poorly, gives 5% of the conductivity.", "The grains' walls are taken to scatter every phonon. The conductivity in grains includes 0.39 W/(m K) of tunnelling, which was calculated again with the walls' scattering added to the modes' widths. The values by axis within one grain include tunnelling.", "Tunnelling isn't calculated again for the mean values without four-phonon scattering and with one isotope of each element, but is held at 0.39 W/(m K).", "By the fitted force constants, the lowest optical mode at Γ is 71 cm⁻¹, moving the atoms mostly along a, with 67% of its kinetic energy on Ba, 15% on Rh and 12% on O; and the lowest mode of the waves that double the cell, at q = (1, 0, 1/2), is 24 cm⁻¹, moving the atoms mostly along b, with 73% of its kinetic energy on Ba and 26% on O (21% on O3). Under 40 cm⁻¹ the fit can be off by tens of cm⁻¹, and can hide a weak instability. A mode can be low because its atoms are heavy, so these shares needn't show which atom is held most loosely.", "At 600 K its phonons are strongly damped. Heat then also shifts their frequencies, which is left out, and can change the value by a third or more.", "A separate calculation of its harmonic spectrum, by frozen waves, found no imaginary mode at its own wavevectors.", "The remaining notes are on the crystal's structure and ground state.", "The magnetic order is undecided, since the lowest states are too close to rank with confidence.", "The ground state's Fermi level lies about 0.5 eV below a gap of about 1.5 eV, with 1 hole between them for every 12 atoms.", "The ground state leaves out spin–orbit coupling, which is strong on Rh, and can change or remove the moments, and with them the order and any gap."]}, "run_times": {"this_property": ["Drawing of randomly displaced supercells: 2 s on 4 vCPUs (AMD EPYC).", "r²SCAN single point, 122 runs (spin-polarised): from 16 s (36 atoms, 25 k-points) to 79 s (60 atoms, 48 k-points) on 16 vCPUs (AMD EPYC), summing to 79 min.", "phono3py and FourPhonon, phonon Boltzmann transport with three-phonon scattering and randomly sampled four-phonon processes, after a fit of force constants to given forces (12 atoms, 630 three-phonon q-points): 9.9 min on 16 vCPUs (AMD EPYC).", "Together these used 24 vCPU-hours."]}}